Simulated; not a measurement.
{"material": "amorphous Ge₃₀In₂₉Sn₂₉Zn₁₂ oxide", "nominal_atomic_percent": {"Ge": 10.97, "In": 10.6, "O": 63.44, "Sn": 10.6, "Zn": 4.39}, "how_its_cells_were_made": "The learned potential PET-MAD-S 1.6 cooled 6 melts of about 100 atoms (starting temperature 3500 to 3900 K) at 77 to 87 K/ps, with its pressure corrected to DFT's, to 45% of their starting temperature, and then to 300 K in a few ps. VASP, in r²SCAN+rVV10 without spin, then relaxed each glass's atoms and volume at 0 K. Springs kept the hot anions from pairing. So fast a quench leaves more disorder than a real glass has, and the composition may really crystallise or unmix.", "cell": "Number 2 of 6. One cell's values scatter about the glass's.", "atoms_in_the_cell": {"Ge": 11, "In": 10, "O": 62, "Sn": 10, "Zn": 5}, "structure": {"method": "A learned potential's quench, last relaxed in r²SCAN+rVV10 by our DFT code.", "cubic_cell_side_angstrom": 10.747, "positions_angstrom": {"Ge": [[5.44, 6.07, 7.88], [8.75, 0.61, 8.6], [7.45, 2.14, 0.15], [1.99, 8.69, 7.45], [4.25, 6.81, 10.5], [3.59, 10.03, 4.13], [2.15, 5.85, 1.6], [9.46, 6.69, 1.02], [1.53, 4.17, 9.69], [10.14, 3.44, 7.9], [7.89, 9.98, 1.3]], "In": [[3.16, 1.14, 1.29], [5.94, 8.54, 6.28], [9.17, 5.75, 6.0], [5.02, 3.17, 9.28], [5.56, 10.16, 9.43], [0.67, 3.97, 4.28], [8.92, 2.2, 5.4], [6.26, 1.62, 3.17], [6.1, 5.24, 1.63], [3.63, 6.63, 4.64]], "O": [[10.68, 3.28, 6.24], [6.96, 3.65, 2.97], [8.67, 8.16, 1.69], [10.09, 0.43, 5.29], [5.67, 10.3, 7.33], [6.32, 3.46, 0.14], [2.89, 4.8, 5.38], [0.25, 2.99, 9.37], [7.89, 4.03, 5.9], [0.81, 9.6, 6.56], [3.71, 10.03, 2.28], [6.06, 7.2, 2.53], [5.42, 6.29, 6.08], [7.65, 8.87, 5.25], [1.14, 4.88, 0.45], [7.11, 1.27, 5.14], [1.29, 5.32, 8.4], [5.11, 3.0, 5.14], [1.76, 9.89, 4.03], [2.13, 4.5, 2.81], [9.6, 7.53, 6.99], [2.0, 2.25, 4.49], [6.01, 4.48, 8.08], [4.35, 2.42, 2.4], [9.77, 2.97, 3.63], [7.2, 1.2, 9.38], [8.47, 10.05, 7.54], [8.98, 2.1, 7.71], [0.22, 6.69, 1.93], [4.49, 8.55, 4.64], [0.84, 9.42, 1.21], [3.94, 5.48, 0.99], [9.38, 5.0, 8.04], [9.08, 2.52, 0.59], [6.38, 7.58, 8.13], [9.32, 0.02, 1.89], [2.94, 3.1, 9.63], [6.02, 6.43, 10.58], [1.37, 1.43, 7.46], [9.88, 8.44, 4.1], [2.44, 7.2, 2.93], [9.86, 0.13, 9.83], [3.27, 0.05, 5.83], [1.85, 0.32, 10.35], [1.26, 1.88, 1.67], [4.85, 5.13, 3.6], [4.4, 1.94, 7.68], [7.21, 9.39, 10.51], [6.84, 0.91, 1.26], [9.31, 7.07, 10.09], [7.8, 6.16, 4.4], [4.4, 1.0, 10.16], [2.63, 7.41, 6.49], [0.3, 5.81, 5.13], [3.09, 9.72, 8.46], [6.85, 9.66, 2.69], [5.0, 0.37, 4.22], [3.95, 6.33, 8.81], [8.39, 5.4, 1.46], [4.36, 8.7, 10.65], [1.07, 8.19, 8.89], [2.45, 7.15, 0.23]], "Sn": [[2.09, 9.04, 10.43], [3.55, 3.49, 3.92], [10.65, 0.9, 0.71], [1.33, 0.69, 5.61], [6.42, 4.64, 4.79], [0.77, 8.44, 2.96], [2.81, 1.11, 8.7], [5.26, 1.13, 6.08], [9.55, 9.27, 6.01], [7.72, 7.93, 3.48]], "Zn": [[5.14, 8.77, 1.93], [7.46, 7.52, 9.79], [8.88, 3.73, 2.22], [1.64, 5.63, 6.57], [10.46, 6.69, 8.59]]}}, "density": {"method": "The volume that VASP's r²SCAN+rVV10 gave after the learned potential's quench.", "known_error": "It was 4% from the measured density (root mean square) in 45 oxide glasses and dense films.", "g_per_cm3": 5.96}, "thermal_conductivity": {"method": "Calculated by the harmonic theory of Allen and Feldman, in r²SCAN+rVV10 without spin, by our plane-wave PAW DFT code. That relaxed the cell's atoms again at its volume, to 0.003 eV/Å, and found its force constants by perturbation theory, at 500 eV and Γ. They were interpolated to 4×4×4 wavevectors, with the long-ranged forces of the Born charges. A mode's diffusivity sums its couplings to the others by the heat flux, and we gave that sum's delta function a Gaussian's standard deviation of 1.1 meV, which is four spacings of the lower half of the modes. The modes have Bose–Einstein statistics, and the structure is frozen at every temperature. Anharmonicity, the long free paths of sound waves, any electrons' heat and a film's interfaces are left out.", "known_error": "It usually reads low, and it failed its check on films. For about 55 bulk oxide glasses at room temperature, it gave a median 0.8 of the measured value, and 0.65 to 1.1 for eight in ten. About a quarter of those were measured as diffusivities, which we multiplied by our own heat capacities. For 19 oxide and nitride films the median was 0.8 too, but that range was 0.5 to 1.6, and it predicted the changes between one laboratory's films no better than assuming none. In–Zn and In–Ga–Zn oxides read 0.45 to 0.75, and no oxide of Hf or Zr could be checked. Other temperatures are nearly unchecked, and the cold values can be much lower still, as Si₃N₄'s was at 100 K.", "at_300_k_w_per_m_k": 0.706, "along_x_y_and_z_at_300_k_w_per_m_k": [0.667, 0.698, 0.754], "by_temperature_w_per_m_k": {"100 K": 0.409, "150 K": 0.531, "200 K": 0.612, "250 K": 0.668, "300 K": 0.706, "400 K": 0.754, "500 K": 0.78, "600 K": 0.795}}, "dielectric_response": {"method": "Perturbation theory in r²SCAN+rVV10 by our DFT code, on a shifted 2×2×2 mesh, with the ions' part from the harmonic modes at Γ. One soft mode can dominate that part in a cell.", "known_error": "These weren't themselves checked against measurements. In 356 oxide cells both constants were a median 2% above those of a method in VASP, whose static constant erred by about 25% against measured oxides. That one was 1.6 to 1.8 times too high for five of nine films with much La or Zr, and only 0.4 to 0.6 of the four highest measured constants, those of Nb₂O₅, SrTa₂O₆, LaLuO₃ and a bismuth borate.", "electronic_dielectric_constant": 3.98, "static_dielectric_constant": 13.1, "mean_born_charges_e": {"Ge": 3.5, "In": 3.32, "O": -1.99, "Sn": 4.08, "Zn": 2.17}}, "run_times": ["r²SCAN+rVV10 relaxation, perturbation theory with a field and Allen–Feldman sums in our DFT code (98 atoms): 644 s on 16 vCPUs (AMD EPYC)."]}